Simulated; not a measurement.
{"material": "amorphous SiO₂/largely crystalline HfO₂ with an oxide layer of 50% Ga and 50% Y", "family": "dipole layers between amorphous silica and largely crystalline hafnia", "design": {"dopant": "Ga", "codopant": "Y", "share": 50}, "added_cations_1e14_per_cm2": {"Ga": 3.63, "Y": 3.63}, "method": "Learned potentials made this structure. NEP89 quenched the two films, and PET-MAD relaxed them, and then, with every mass set to 25 u, melted the middle of the stack at 5000 K, held it at 3200 K for 4.5 ps, cooled it to 1400 K in 9 ps and then to 100 K, and relaxed it. r²SCAN at 500 eV (PAW, Γ point, dipole correction) then relaxed it for up to 12 steps, towards 0.12 eV/Å. Atoms tagged 0 stayed where the potentials put them, and those tagged 2 moved as one body. The undoped stacks' and crystalline oxides' values were calculated beforehand in the DFT code, with the same PAW files. A threshold shift is the vacuum step of a blank, which is the same stack with a layer of HfO₂, less this stack's.", "check_against_measurements": "This method missed its check: for six elements, differences between mean shifts were 0.32 V off, where 0.25 was allowed and predicting no change gives 0.44. That supports a large change's direction, and not its size. The other quantities are unchecked. No measured shift was compared for Ga. Measured with Y alone, in other stacks: −0.14 V for 0.1 nm of its oxide, and −0.22 V for 0.7 nm (Zheng et al., IEEE Transactions on Electron Devices, 2022).", "limits": "There is no silicon channel, gate metal or fixed charge, and the layer was put at the interface by hand. The potentials have no explicit long-range electrostatics. PET-MAD's energies favour large dipoles more than r²SCAN's do, so it probably exaggerates differences between layers. The slab's free faces can set its gap. The melt's height is fixed by an assumed volume for each oxide, which the added thickness mostly repeats.", "note": "This is one small glass. Its step scatters from glass to glass by 0.6 to 1.2 V, depending on the layer, so only the mean of many is a prediction. A state's shares are as the DFT code divides it among the atoms, and another division would give other shares.", "zero_of_the_shifts": "The blank only adds HfO₂ to HfO₂, which should shift nothing, yet its vacuum step lies 0.26 ± 0.05 V from that of the stack with no layer, for an unknown cause. So the zero of these shifts is unsure by about that much, and those from the blank were mostly more negative than the measured ones. This layer's mean shift is negative from the blank and positive from the stack with no layer, so the calculation doesn't show which way it moves a threshold.", "threshold_shift_of_all_cells_V": {"mean": -0.249, "standard_error": 0.071, "cells": 126, "mean_from_the_stack_with_no_layer": 0.009}, "r2SCAN": {"vacuum_step_hafnia_less_silica_eV": -1.292, "slab_gap_eV": 4.123, "highest_filled_state_shares": {"O": 0.94, "Si": 0.01, "Hf": 0.03, "Y": 0.01, "Ga": 0.0}, "lowest_empty_state_shares": {"O": 0.61, "Si": 0.05, "Hf": 0.09, "Y": 0.06, "Ga": 0.2}, "threshold_shift_V": 0.285, "largest_force_left_eV_per_angstrom": 0.084, "dopants": {"Ga": {"effective_coordination_number": 4.38, "oxygen_bond_angstrom": 1.885, "share_of_its_oxygens_on_Si": 0.43, "share_of_its_oxygens_on_Hf": 0.5}, "Y": {"effective_coordination_number": 4.94, "oxygen_bond_angstrom": 2.247, "share_of_its_oxygens_on_Si": 0.44, "share_of_its_oxygens_on_Hf": 0.61}}, "Si_O_Si_bridges": 42, "oxygens_on_one_Si": 12, "O_O_bonds": 0}, "structure_from_the_learned_potentials": {"cell_angstrom": [10.5, 10.5, 29.0], "elements": "O Si O Si O O O O O O Si O Si O O O O Si O Si O O O Si O O Si O O O O Si Si Si O O Si O Si O O O O O O O Si Si Si O Si O Si Si O Si O O O O Si O Si Si O O O O O O Si O O Hf O O Hf Hf Hf Hf O Hf O O Hf O Hf Hf Hf Hf O Hf O O O Hf O O Hf Hf O O O O O O O O O O O Hf Hf O O O O O Hf O Hf Hf O Hf Hf O O O Hf O O O O O O O Hf O O O O O O O O O Y Y O Ga O Ga O Y O O O O O Y O Ga Ga O", "tags": "01110011101001001010010001100110000011100011000111010000011110111111101121121222211212222111122112211222212212121121222121121112222112111112121111111111111111111111", "positions_angstrom": [[3.092, 1.121, 7.672], [1.52, 10.233, 11.305], [5.375, 5.748, 9.833], [7.012, 8.561, 11.207], [2.183, 6.984, 5.881], [3.866, 6.94, 7.921], [2.075, 2.261, 9.648], [1.422, 3.056, 14.626], [1.552, 10.243, 9.68], [9.058, 6.115, 8.59], [4.273, 9.524, 12.585], [5.565, 9.463, 7.514], [1.804, 0.98, 8.637], [10.338, 4.231, 9.286], [3.583, 2.873, 5.858], [0.832, 9.074, 6.519], [9.166, 2.936, 14.675], [8.568, 6.41, 7.08], [3.016, 9.687, 11.625], [7.041, 9.083, 8.075], [3.903, 4.361, 8.155], [7.837, 8.376, 16.155], [1.005, 6.893, 8.192], [4.42, 4.039, 6.641], [9.868, 6.897, 6.19], [7.089, 6.965, 11.369], [4.794, 1.924, 13.049], [9.535, 0.22, 5.511], [8.294, 2.97, 8.14], [0.37, 9.348, 11.989], [5.64, 9.215, 11.82], [8.001, 0.454, 6.044], [0.483, 0.132, 6.246], [3.167, 1.306, 6.067], [6.786, 10.088, 5.306], [8.024, 4.979, 6.457], [1.816, 5.571, 11.366], [9.02, 2.387, 10.743], [0.106, 3.048, 15.546], [7.524, 7.674, 7.321], [7.779, 2.079, 5.865], [0.487, 0.898, 7.693], [7.06, 8.97, 9.658], [2.546, 4.954, 19.946], [7.997, 10.326, 7.573], [5.934, 3.531, 6.847], [3.774, 6.914, 6.277], [8.841, 3.526, 9.611], [2.255, 2.49, 11.246], [3.803, 2.266, 11.79], [7.532, 3.424, 6.789], [1.75, 3.973, 11.674], [3.947, 5.738, 9.028], [5.308, 9.598, 5.917], [4.627, 8.132, 5.565], [0.841, 7.464, 6.668], [4.285, 0.281, 5.499], [7.77, 10.051, 18.131], [4.378, 0.366, 13.584], [8.249, 9.306, 11.942], [9.551, 9.112, 12.962], [4.343, 5.45, 5.813], [0.047, 5.877, 9.171], [6.546, 5.469, 10.941], [1.377, 1.263, 11.902], [2.335, 6.368, 12.678], [2.84, 5.8, 10.155], [6.016, 4.769, 12.3], [6.376, 1.904, 12.819], [1.712, 0.873, 5.434], [3.185, 6.923, 13.935], [7.723, 4.567, 10.271], [3.716, 3.071, 21.687], [6.425, 8.214, 17.636], [10.367, 1.582, 19.505], [8.916, 8.317, 23.642], [1.064, 8.338, 18.091], [10.213, 3.066, 23.27], [2.302, 8.319, 22.169], [4.965, 3.067, 23.272], [6.436, 10.067, 21.88], [6.503, 1.294, 18.281], [5.038, 1.265, 19.765], [8.965, 6.566, 21.684], [9.12, 10.011, 19.624], [8.916, 1.319, 23.642], [10.213, 6.566, 23.27], [10.214, 10.066, 23.271], [7.55, 1.316, 22.166], [1.386, 4.977, 18.056], [2.615, 8.332, 20.05], [3.843, 3.041, 19.548], [4.46, 3.019, 14.265], [8.965, 10.065, 21.685], [3.667, 8.319, 23.645], [6.443, 4.768, 18.444], [2.093, 3.078, 18.367], [3.666, 4.823, 23.646], [2.3, 4.82, 22.17], [3.917, 6.609, 19.6], [5.161, 6.218, 17.817], [0.857, 4.817, 23.692], [3.666, 1.32, 23.644], [8.916, 4.818, 23.643], [1.188, 6.568, 21.881], [7.889, 8.287, 20.052], [8.966, 3.067, 21.684], [6.11, 8.316, 23.69], [10.496, 10.151, 18.109], [6.438, 3.066, 21.881], [0.18, 8.596, 16.265], [4.964, 10.066, 23.271], [1.427, 1.184, 18.091], [10.344, 8.28, 19.721], [6.109, 1.316, 23.693], [4.889, 8.103, 16.32], [1.187, 3.067, 21.883], [1.188, 10.069, 21.882], [7.551, 4.816, 22.166], [7.778, 1.368, 19.98], [2.3, 1.318, 22.17], [9.111, 6.589, 19.532], [2.59, 9.839, 17.869], [7.55, 8.317, 22.167], [3.952, 9.984, 19.533], [5.055, 4.786, 19.903], [5.243, 10.265, 17.698], [3.716, 10.068, 21.686], [4.964, 6.566, 23.27], [6.436, 6.566, 21.88], [3.716, 6.57, 21.686], [7.71, 6.471, 18.024], [7.212, 1.302, 16.226], [0.858, 8.317, 23.694], [6.767, 4.497, 15.48], [2.556, 1.152, 19.923], [9.154, 3.093, 19.608], [3.041, 4.661, 16.585], [7.932, 3.239, 17.891], [0.858, 1.316, 23.694], [5.142, 8.291, 19.42], [6.109, 4.816, 23.692], [2.956, 1.462, 16.439], [9.568, 7.747, 13.764], [2.57, 6.763, 17.991], [3.915, 8.365, 13.636], [9.447, 6.941, 15.792], [3.884, 9.999, 15.987], [9.349, 10.478, 13.875], [3.821, 6.426, 16.422], [5.32, 3.059, 18.03], [3.002, 3.1, 15.591], [7.769, 4.82, 20.046], [9.1, 10.258, 16.187], [10.469, 6.586, 17.874], [0.06, 4.414, 16.453], [0.454, 6.221, 10.73], [0.045, 1.74, 16.548], [4.381, 5.914, 14.453], [8.508, 1.712, 12.685], [2.414, 7.183, 15.313], [7.714, 3.014, 15.936], [5.618, 4.618, 14.054], [10.315, 4.704, 19.462]]}, "structure_after_r2SCAN": {"cell_angstrom": [10.5, 10.5, 29.0], "elements": "O Si O Si O O O O O O Si O Si O O O O Si O Si O O O Si O O Si O O O O Si Si Si O O Si O Si O O O O O O O Si Si Si O Si O Si Si O Si O O O O Si O Si Si O O O O O O Si O O Hf O O Hf Hf Hf Hf O Hf O O Hf O Hf Hf Hf Hf O Hf O O O Hf O O Hf Hf O O O O O O O O O O O Hf Hf O O O O O Hf O Hf Hf O Hf Hf O O O Hf O O O O O O O Hf O O O O O O O O O Y Y O Ga O Ga O Y O O O O O Y O Ga Ga O", "tags": "01110011101001001010010001100110000011100011000111010000011110111111101121121222211212222111122112211222212212121121222121121112222112111112121111111111111111111111", "positions_angstrom": [[3.092, 1.121, 7.672], [1.645, 10.144, 11.215], [5.394, 5.763, 9.802], [7.112, 8.486, 11.16], [2.183, 6.984, 5.881], [3.866, 6.94, 7.921], [2.018, 2.258, 9.629], [1.419, 2.911, 14.346], [1.567, 10.195, 9.602], [9.058, 6.115, 8.59], [4.357, 9.489, 12.45], [5.565, 9.463, 7.514], [1.804, 0.98, 8.637], [10.377, 4.216, 9.19], [3.583, 2.873, 5.858], [0.832, 9.074, 6.519], [9.144, 2.803, 14.359], [8.568, 6.41, 7.08], [3.197, 9.664, 11.38], [7.041, 9.083, 8.075], [3.903, 4.361, 8.155], [7.756, 8.253, 15.805], [1.005, 6.893, 8.192], [4.42, 4.039, 6.641], [9.868, 6.897, 6.19], [7.195, 6.898, 11.307], [4.836, 1.884, 12.886], [9.535, 0.22, 5.511], [8.294, 2.97, 8.14], [0.577, 9.169, 11.911], [5.796, 9.116, 11.887], [8.001, 0.454, 6.044], [0.483, 0.132, 6.246], [3.167, 1.306, 6.067], [6.786, 10.088, 5.306], [8.024, 4.979, 6.457], [1.77, 5.511, 11.314], [9.13, 2.348, 10.654], [0.082, 2.901, 15.234], [7.524, 7.674, 7.321], [7.779, 2.079, 5.865], [0.487, 0.898, 7.693], [7.003, 8.945, 9.638], [2.509, 4.784, 19.596], [7.997, 10.326, 7.573], [5.934, 3.531, 6.847], [3.774, 6.914, 6.277], [8.898, 3.511, 9.567], [2.249, 2.445, 11.219], [3.825, 2.258, 11.66], [7.532, 3.424, 6.789], [1.722, 3.921, 11.646], [3.947, 5.738, 9.028], [5.308, 9.598, 5.917], [4.627, 8.132, 5.565], [0.841, 7.464, 6.668], [4.285, 0.281, 5.499], [7.746, 9.907, 17.788], [4.412, 0.338, 13.419], [8.421, 9.258, 11.724], [9.683, 8.968, 12.78], [4.343, 5.45, 5.813], [0.05, 5.862, 9.133], [6.59, 5.432, 10.872], [1.465, 1.146, 11.864], [2.254, 6.355, 12.595], [2.826, 5.756, 10.134], [6.036, 4.725, 12.206], [6.402, 1.841, 12.607], [1.712, 0.873, 5.434], [3.152, 6.921, 13.789], [7.766, 4.524, 10.226], [3.656, 2.905, 21.315], [6.44, 8.088, 17.342], [10.324, 1.417, 19.157], [8.857, 8.151, 23.269], [1.02, 8.168, 17.745], [10.153, 2.9, 22.897], [2.242, 8.153, 21.796], [4.905, 2.901, 22.899], [6.377, 9.901, 21.507], [6.458, 1.135, 17.925], [4.996, 1.12, 19.412], [8.906, 6.4, 21.311], [9.096, 9.862, 19.27], [8.856, 1.153, 23.269], [10.153, 6.4, 22.897], [10.155, 9.9, 22.898], [7.49, 1.151, 21.794], [1.356, 4.819, 17.737], [2.564, 8.179, 19.698], [3.822, 2.882, 19.181], [4.499, 2.958, 14.107], [8.905, 9.899, 21.312], [3.608, 8.153, 23.272], [6.424, 4.596, 18.044], [2.058, 2.916, 18.005], [3.607, 4.657, 23.273], [2.241, 4.654, 21.798], [3.902, 6.444, 19.27], [5.153, 6.067, 17.509], [0.798, 4.651, 23.319], [3.607, 1.154, 23.272], [8.857, 4.652, 23.27], [1.128, 6.403, 21.508], [7.822, 8.115, 19.648], [8.907, 2.901, 21.311], [6.05, 8.15, 23.317], [10.486, 9.993, 17.778], [6.379, 2.9, 21.508], [0.064, 8.403, 15.966], [4.905, 9.9, 22.898], [1.407, 1.016, 17.737], [10.286, 8.116, 19.368], [6.049, 1.15, 23.32], [4.895, 7.962, 16.056], [1.128, 2.901, 21.51], [1.128, 9.903, 21.509], [7.492, 4.651, 21.794], [7.731, 1.212, 19.62], [2.24, 1.152, 21.798], [9.076, 6.412, 19.171], [2.554, 9.657, 17.521], [7.49, 8.151, 21.794], [3.909, 9.818, 19.18], [5.026, 4.598, 19.523], [5.214, 10.107, 17.377], [3.656, 9.902, 21.314], [4.904, 6.4, 22.897], [6.377, 6.4, 21.507], [3.657, 6.404, 21.313], [7.725, 6.303, 17.618], [7.182, 1.151, 15.867], [0.799, 8.151, 23.321], [6.766, 4.41, 15.336], [2.51, 0.98, 19.557], [9.122, 2.925, 19.258], [2.999, 4.551, 16.272], [7.919, 3.062, 17.547], [0.799, 1.15, 23.321], [5.092, 8.134, 19.107], [6.049, 4.65, 23.319], [2.924, 1.287, 16.13], [9.561, 7.571, 13.505], [2.542, 6.602, 17.704], [3.842, 8.383, 13.494], [9.311, 6.745, 15.522], [3.827, 9.798, 15.671], [9.475, 10.333, 13.679], [3.803, 6.313, 16.182], [5.285, 2.892, 17.644], [2.976, 2.953, 15.35], [7.721, 4.665, 19.666], [9.079, 10.095, 15.889], [10.454, 6.407, 17.55], [0.008, 4.257, 16.14], [0.413, 6.168, 10.7], [0.004, 1.588, 16.222], [4.354, 5.893, 14.238], [8.521, 1.52, 12.481], [2.412, 7.214, 15.171], [7.704, 2.862, 15.626], [5.592, 4.57, 13.933], [10.278, 4.533, 19.135]]}, "run_times": ["melt and quench of 2 cells with the learned potential PET-MAD, 64 runs (164 atoms): 1,965 to 5,488 s each on 4 vCPUs (AMD EPYC, Intel Xeon).", "r²SCAN relaxation, 127 runs (164 atoms): 103 to 983 s each on 16 vCPUs (AMD EPYC, Intel Xeon).", "HSE06 single point, 4 runs (164 atoms): 441 to 606 s each on 16 vCPUs (AMD EPYC)."]}